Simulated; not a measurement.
{"formula": "VPO4", "space_group": "Cmcm", "property": "surface energy and band edges", "of": {"face": "(0 0 1)", "termination": "half a plane of V, with O at 0.30 Å beneath it as cut"}, "method": {"name": "r²SCAN+U (U = 1 eV on V) on a slab, with HSE06 for the band edges that are marked so", "program": "dft", "known_error": "Magnets with a gap are untested, and on ten faces of other crystals ionisation energies were on average 0.8 eV too low in r²SCAN and 0.4 eV off in HSE06, and up to 1.7 and 1.1 too low. No slab in those tests had a U."}, "notes": ["The slab was started in the crystal's magnetic order, and no other was tried at the face.", "The moments are sizes, for each element's outermost atoms, however deep those lie. Each is within a sphere whose radius is about 0.4 of its atom's shortest bond, so a change in that bond at the face changes the value by that alone.", "The cut leaves half of one plane on each side, and a face that ends in a whole plane can have very different values.", "The cut breaks 14.6 V–O (1.93 to 2.09 Å) bonds per nm², for the two new faces together.", "The slab is bare and stoichiometric. A learned potential (PET-OMat) chose its cut and starting positions, from which r²SCAN+U relaxed it, with its middle held. A reconstruction may have been missed.", "The remaining notes are on the crystal's structure and ground state.", "In our tests on oxides, the gap in r²SCAN with a U missed measured ones by 0.5 eV on average, and was about as often too wide as too narrow.", "r²SCAN+U can choose the wrong magnetic order, or give one to a crystal that really has none."], "caution": "Some of these results are doubtful; see the notes after them.", "values": {"surface_energy_J_per_m2": 1.14, "ionisation_energy_eV": 5.22, "electron_affinity_eV": 3.71, "ionisation_energy_hse06_eV": 6.15, "electron_affinity_hse06_eV": 2.97, "gap_at_face_eV": 1.5, "tensile_surface_stress_averaged_over_directions_N_per_m": -0.8, "outer_atoms_move_out_from_slab_middle_A": {"V": -0.36}, "moment_within_spheres_of_topmost_atoms_μB": {"V": 1.48}, "their_moment_within_spheres_in_the_crystal_μB": {"V": 1.52}}, "structure": {"cell": {"a": 5.25, "b": 7.811, "c": 6.296}, "sites": [["V", "4a", 0, 0, 0], ["P", "4c", 0, 0.3504, 0.25], ["O", "8f", 0, 0.2438, 0.0483], ["O", "8g", 0.2431, 0.4659, 0.25]], "relaxed_in": "r²SCAN+U (U = 1 eV on V)", "starting_structure": "a measured one from the Crystallography Open Database", "slab": {"atoms": 144, "thickness_A": 18.9, "surface_cell": {"a": 7.81, "b": 10.5, "gamma": 90.0}}}, "ground_state": {"method": "r²SCAN+U", "program": "dft", "energy_above_hull_meV_per_atom": 0, "magnetic_order": "antiferromagnetic"}, "notes_on_the_results": {"notes": ["Relaxing moves O atoms by up to 1.1 Å, so the values are of a face that has rearranged, and may no longer end as it was cut.", "In HSE06 the crystal and the slab may have their open shells in different states, so its band edges are less sure.", "In the slab's middle, the orbitals that have a U started from the crystal's own filling. Near its faces they went on from a thinner slab's, which had started from that too. The free atoms were slightly shaken. Some or all of the outer V ions ended in another filling than the crystal's. The outer ions' other fillings weren't searched, and one may lie lower."]}, "run_times": {"this_property": ["The learned potential PET-OMat, first guess at the structure, which DFT may not use (24 atoms): 10 s on 4 vCPUs (AMD EPYC).", "The learned potential PET-OMat, screening and relaxations of candidate slabs, 4 runs: from 3.5 min (at most 96 atoms, 1 face) to 9.8 min (at most 96 atoms, 8 faces) on 16 vCPUs (AMD EPYC), summing to 25 min.", "r²SCAN+U relaxation in a fixed cell, 8 runs (spin-polarised): from 51 s (24 atoms, 60 k-points, 6 steps) to 8.9 min (168 atoms, 4 k-points, cell with vacuum, 7 steps) on 16 vCPUs (AMD EPYC), summing to 39 min.", "r²SCAN+U single point (24 atoms, 60 k-points, spin-polarised): 37 s on 4 vCPUs (AMD EPYC).", "r²SCAN+U single point, 9 runs (spin-polarised): from 17 s (48 atoms, 24 k-points) to 4.2 min (168 atoms, 6 k-points, cell with vacuum) on 16 vCPUs (AMD EPYC), summing to 16 min.", "r²SCAN+U single point with band energies, 2 runs (6 k-points, spin-polarised, cell with vacuum): 7.6 min (144 atoms, bands at 17 k-points) and 9.5 min (168 atoms, bands at 14 k-points) on 16 vCPUs (AMD EPYC).", "r²SCAN+U single point with band energies (24 atoms, 36 k-points, bands at 1 k-point, spin-polarised): 21 s on 4 vCPUs (AMD EPYC).", "HSE06 single point with band energies (24 atoms, 36 k-points, bands at 1 k-point, spin-polarised): 44 s on 16 vCPUs (AMD EPYC).", "HSE06 single point, 2 runs (4 k-points, spin-polarised, cell with vacuum): 2.0 h (96 atoms) and 4.0 h (120 atoms) on 32 vCPUs.", "Together these used 219 vCPU-hours.", "These runs were for 3 cuts of its faces together."]}}